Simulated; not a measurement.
{"series": "On amorphous GaF₃, SiL₄ hands one L to one Ga atom, and leaves with one of the surface's halogen atoms", "what_changes": "the ligand L", "about": "These values are gathered from the members' own records, and the series may have further members that aren't given here. A pair of members is compared in the methods that have both. The methods disagree on it if two put it in opposite orders, each by more than any stated margin, and it's otherwise too close to tell if one is within that margin. Signs are counted likewise. A percentage is null where the mean size is within the margin. Agreement between methods doesn't show that they're right.", "quantities": [{"quantity": "the adsorption energy, in eV", "methods_and_checks": ["A model of a step in thermal atomic layer etching. Materials and reagents are varied systematically, so this pair needn't be a known or workable etch. A star marks what is bound to the surface. Each gas is the one written molecule, though some would condense or form dimers, as those of Al and Ga do strongly. Plane-wave PAW DFT on slabs in the DFT code, with no zero-point terms. A learned potential proposed the structures, r²SCAN+rVV10 converged them, and any other method is a single point on those. This sort missed our check against the temperatures at which chlorosilanes begin to exchange Cl for F on fluoride powders, which tests only an order. Over 14 cases, the path's highest point over the free reagent in r²SCAN+rVV10 put 16 of 22 like pairs (73%) in the measured order, where the mark was 75% and chance gives 50%. No other reagent or sort of surface was tested. Si(CH₃)₄, which doesn't react, lay above SiCl₄ on 5 of the 5 fluorides that have both values, where the mark was 5 of 6. No single step's measured barrier was found. RPBE has no dispersion term, so can put a state that dispersion binds, as it does a large adsorbed molecule, far too high. The methods' agreement is therefore also counted without it. A search with twice the effort and another seed led DFT to a highest saddle or a product over 0.1 eV lower in 8 of 28 repeated cases (by up to 1.19 eV), and to another sort of outcome in 3. On bare oxides alone, it found a lower one in 4 of 7. "], "members": [{"member": "CH₃", "note": "F* + Si(CH₃)₄ → CH₃* + SiF(CH₃)₃. Its own record lists a doubt.", "r²SCAN+rVV10": -0.53, "HSE06-D3(BJ)": -0.58, "rev-vdW-DF2": -0.47, "RPBE": 0.26, "ωB97M-V": -0.54}, {"member": "Cl", "note": "F* + SiCl₄ → Cl* + SiFCl₃. Its own record lists a doubt.", "r²SCAN+rVV10": -0.52, "HSE06-D3(BJ)": -0.58, "rev-vdW-DF2": -0.43, "RPBE": 0.3, "ωB97M-V": -0.52}], "agreement": {"margin": 0.03, "all methods but RPBE": {"on_each_member's_sign": {"agree": 2, "disagree": 0}, "on_each_pair's_order": {"agree": 0, "disagree": 0, "too_close_to_tell": 1}}, "all methods": {"on_each_member's_sign": {"agree": 0, "disagree": 2}, "on_each_pair's_order": {"agree": 0, "disagree": 0, "too_close_to_tell": 1}}, "HSE06-D3(BJ) against r²SCAN+rVV10": {"on_each_member's_sign": {"agree": 2, "disagree": 0}, "on_each_pair's_order": {"agree": 0, "disagree": 0, "too_close_to_tell": 1}, "mean_difference": -0.055, "mean_absolute_difference_as_percent_of_the_mean_size": 10.5, "mean_absolute_difference_in_changes_between_members_as_percent_of_their_mean_size": null}, "rev-vdW-DF2 against r²SCAN+rVV10": {"on_each_member's_sign": {"agree": 2, "disagree": 0}, "on_each_pair's_order": {"agree": 0, "disagree": 0, "too_close_to_tell": 1}, "mean_difference": 0.075, "mean_absolute_difference_as_percent_of_the_mean_size": 14.3, "mean_absolute_difference_in_changes_between_members_as_percent_of_their_mean_size": null}, "ωB97M-V against r²SCAN+rVV10": {"on_each_member's_sign": {"agree": 2, "disagree": 0}, "on_each_pair's_order": {"agree": 0, "disagree": 0, "too_close_to_tell": 1}, "mean_difference": -0.005, "mean_absolute_difference_as_percent_of_the_mean_size": 1.0, "mean_absolute_difference_in_changes_between_members_as_percent_of_their_mean_size": null}, "RPBE against r²SCAN+rVV10": {"on_each_member's_sign": {"agree": 0, "disagree": 2}, "on_each_pair's_order": {"agree": 0, "disagree": 0, "too_close_to_tell": 1}, "mean_difference": 0.805, "mean_absolute_difference_as_percent_of_the_mean_size": 153.3, "mean_absolute_difference_in_changes_between_members_as_percent_of_their_mean_size": null}}}, {"quantity": "the reaction energy, in eV", "methods_and_checks": ["A model of a step in thermal atomic layer etching. Materials and reagents are varied systematically, so this pair needn't be a known or workable etch. A star marks what is bound to the surface. Each gas is the one written molecule, though some would condense or form dimers, as those of Al and Ga do strongly. Plane-wave PAW DFT on slabs in the DFT code, with no zero-point terms. A learned potential proposed the structures, r²SCAN+rVV10 converged them, and any other method is a single point on those. This sort missed our check against the temperatures at which chlorosilanes begin to exchange Cl for F on fluoride powders, which tests only an order. Over 14 cases, the path's highest point over the free reagent in r²SCAN+rVV10 put 16 of 22 like pairs (73%) in the measured order, where the mark was 75% and chance gives 50%. No other reagent or sort of surface was tested. Si(CH₃)₄, which doesn't react, lay above SiCl₄ on 5 of the 5 fluorides that have both values, where the mark was 5 of 6. No single step's measured barrier was found. RPBE has no dispersion term, so can put a state that dispersion binds, as it does a large adsorbed molecule, far too high. The methods' agreement is therefore also counted without it. A search with twice the effort and another seed led DFT to a highest saddle or a product over 0.1 eV lower in 8 of 28 repeated cases (by up to 1.19 eV), and to another sort of outcome in 3. On bare oxides alone, it found a lower one in 4 of 7. "], "members": [{"member": "CH₃", "note": "F* + Si(CH₃)₄ → CH₃* + SiF(CH₃)₃. The surface after is in the lowest form that was found with the ligand on that atom, and not the path's own. Its own record lists a doubt.", "r²SCAN+rVV10": -1.27, "rev-vdW-DF2": -1.33, "RPBE": -1.27, "HSE06-D3(BJ)": -1.27, "ωB97M-V": -1.32}, {"member": "Cl", "note": "F* + SiCl₄ → Cl* + SiFCl₃. Its own record lists a doubt.", "r²SCAN+rVV10": -0.9, "HSE06-D3(BJ)": -0.89, "rev-vdW-DF2": -0.86, "RPBE": -0.79, "ωB97M-V": -0.92}], "agreement": {"margin": 0.03, "all methods but RPBE": {"on_each_member's_sign": {"agree": 2, "disagree": 0}, "on_each_pair's_order": {"agree": 1, "disagree": 0}}, "all methods": {"on_each_member's_sign": {"agree": 2, "disagree": 0}, "on_each_pair's_order": {"agree": 1, "disagree": 0}}, "rev-vdW-DF2 against r²SCAN+rVV10": {"on_each_member's_sign": {"agree": 2, "disagree": 0}, "on_each_pair's_order": {"agree": 1, "disagree": 0}, "mean_difference": -0.01, "mean_absolute_difference_as_percent_of_the_mean_size": 4.6, "mean_absolute_difference_in_changes_between_members_as_percent_of_their_mean_size": 27.0}, "HSE06-D3(BJ) against r²SCAN+rVV10": {"on_each_member's_sign": {"agree": 2, "disagree": 0}, "on_each_pair's_order": {"agree": 1, "disagree": 0}, "mean_difference": 0.005, "mean_absolute_difference_as_percent_of_the_mean_size": 0.5, "mean_absolute_difference_in_changes_between_members_as_percent_of_their_mean_size": 2.7}, "ωB97M-V against r²SCAN+rVV10": {"on_each_member's_sign": {"agree": 2, "disagree": 0}, "on_each_pair's_order": {"agree": 1, "disagree": 0}, "mean_difference": -0.035, "mean_absolute_difference_as_percent_of_the_mean_size": 3.2, "mean_absolute_difference_in_changes_between_members_as_percent_of_their_mean_size": 8.1}, "RPBE against r²SCAN+rVV10": {"on_each_member's_sign": {"agree": 2, "disagree": 0}, "on_each_pair's_order": {"agree": 1, "disagree": 0}, "mean_difference": 0.055, "mean_absolute_difference_as_percent_of_the_mean_size": 5.1, "mean_absolute_difference_in_changes_between_members_as_percent_of_their_mean_size": 29.7}}}]}